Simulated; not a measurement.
{"formula": "CaZrTaIr2", "space_group": "I-4m2", "property": "Bader charges", "method": {"name": "r²SCAN, with Bader's analysis of the density", "program": "our DFT code", "known_error": "In our tests on over 100 crystals, our DFT code's and VASP's mean charges of an element differed by 0.01 e in the median, and by about 0.3 e at most, in perchlorates, where our DFT code's match a calculation with all the electrons."}, "notes": ["A Bader charge is not an oxidation state: in a salt it's usually smaller, and in an alloy it also counts how the atoms share the space.", "Our own script averages the atoms' charges, and gives any maximum of the density on a bond between two like atoms of a non-metal or metalloid to those atoms.", "Electrons between the atoms, as in an electride, count as an atom's unless the density has a maximum there.", "The values leave out spin–orbit coupling."], "structure": {"cell": {"a": 4.483, "c": 10.641}, "sites": [["Ca", "2a", 0, 0, 0], ["Zr", "2c", 0, 0.5, 0.25], ["Ta", "2d", 0, 0.5, 0.75], ["Ir", "4e", 0, 0, 0.3793]], "relaxed_in": "r²SCAN", "starting_structure": "a calculated one from the Open Quantum Materials Database"}, "values": {"mean_charges_e": {"Ca": 1.41, "Zr": 1.55, "Ta": 1.12, "Ir": -2.04}, "mean_basin_volumes_Å3": {"Ca": 14.2, "Zr": 14.6, "Ta": 17.6, "Ir": 30.3}}, "ground_state": {"method": "r²SCAN", "program": "our DFT code", "energy_above_hull_meV_per_atom": 10, "magnetic_order": "none"}, "run_times": {"this_property": ["Our DFT code, r²SCAN single point with Bader charges (5 atoms, 864 k-points): 22 s on 4 vCPUs (AMD EPYC)."]}}